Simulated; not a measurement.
{"formula": "Sr3Sn2Si2", "space_group": "Immm", "property": "electric field gradients and quadrupole couplings", "method": {"name": "r²SCAN", "program": "dft", "known_error": "In our tests on 74 crystals, 83 quadrupole couplings of various elements lay typically 10% from the measured ones, and within 25% four times in five, though small ones can be far off."}, "notes": ["The gradients are for atoms at rest. Vzz is the tensor's principal value of largest size. A coupling is the size of eQVzz/h, for the isotope's tabulated quadrupole moment Q (Stone, IAEA, INDC(NDS)-0833, 2021). A site's number counts its element's sites in the structure's order.", "Spin–orbit coupling is left out, which can move the gradients at and beside Sn. In our tests it moved some heavy elements' by next to nothing, and Bi's in Bi₂Se₃ by over half."], "caution": "Some of these results are doubtful; see the notes after them.", "structure": {"cell": {"a": 4.373, "b": 4.913, "c": 19.358}, "sites": [["Sr", "2a", 0, 0, 0], ["Sr", "4j", 0.5, 0, 0.1791], ["Sn", "4j", 0.5, 0, 0.3583], ["Si", "4i", 0, 0, 0.4383]], "relaxed_in": "r²SCAN", "starting_structure": "a calculated one from the Alexandria database"}, "values": {"sites": {"Sr1": {"Vzz_1e21_V_per_m2": -0.3, "asymmetry": 0.72, "Vzz_axis": "along a", "isotope": "87Sr", "quadrupole_coupling_size_MHz": 2.25, "highest_NQR_line_MHz": 0.358}, "Sr2": {"Vzz_1e21_V_per_m2": -1.78, "asymmetry": 0.75, "Vzz_axis": "along a", "isotope": "87Sr", "quadrupole_coupling_size_MHz": 13.1, "highest_NQR_line_MHz": 2.09}, "Sn": {"Vzz_1e21_V_per_m2": -18.2, "asymmetry": 0.36}, "Si": {"Vzz_1e21_V_per_m2": -3.46, "asymmetry": 0.35}}}, "ground_state": {"method": "r²SCAN", "program": "dft", "energy_above_hull_meV_per_atom": 89, "magnetic_order": "none"}, "notes_on_the_results": {"notes": ["At Sr1, a coarser mesh of k-points changes the gradient by 6%.", "At Sn and Si, a coarser mesh of k-points may change the gradient by up to a quarter, or by 0.04 × 10²¹ V/m² where it is small."]}, "run_times": {"this_property": ["r²SCAN single point with electric field gradients, 2 runs (7 atoms): 9 s (2,160 k-points) and 12 s (1,125 k-points) on 16 vCPUs."]}}